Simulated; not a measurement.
{"formula": "NbCo4Ag", "space_group": "F-43m", "property": "orbital make-up of the electronic states", "method": {"name": "r²SCAN, with Löwdin's projections of the states", "program": "our DFT code", "known_error": "In our tests on 61 crystals, our DFT code and VASP agreed within 0.05 eV on a centre and 1 point on a share nine times in ten, but another choice of orbitals often changes a share by 10 to 60% of itself, and typically moves a centre by 0.1 eV, or by 0.3 for an early metal's d and 0.7 for a metal's p."}, "notes": ["Our DFT code projects the states on free atoms' orbitals, made orthogonal by Löwdin's method, and our own script averages over energy, so counts and shares are approximate.", "A shell's centre is the mean energy of the middle 80% of its filled states, over all its element's atoms, and its marks are the means around their 10% and 90% points. Its count includes its share of the bonds, so a formally empty shell has one too.", "Energies are from the Fermi level, and states are counted down to −12 eV, or −17 for Nb 4d. A shell may have gaps between its marks, so its centre is a mean and needn't be a level. Weight in a distant band can pull a mark far out, and the centre too.", "Densities of states are of both spins, and are converged to about 5%, except beside narrow peaks and in dips. Those at the Fermi level are averaged over about 0.1 eV, so beside a steep edge they take in its tail.", "The rest of the states lies in shells that aren't named, such as most elements' outer s, or in no orbital, as between the atoms. Most metals' empty p shells aren't projected on, so their neighbours' counts and shares take in part of that weight.", "The remaining notes are on the crystal's structure and ground state.", "r²SCAN puts the magnetic metals Cr, Fe and Co too low in energy beside many of their compounds, so one that has been made can seem unstable, most of all where that element is among its competing phases.", "r²SCAN can give a metal moments that are too large, or that the real one lacks, and can choose the wrong order."], "values": {"filled_shells": {"Nb 4d": {"electrons_per_atom": 4.5, "centre_eV": -2.82, "lower_mark_eV": -5.8, "upper_mark_eV": -0.6}, "Co 3d": {"electrons_per_atom": 7.8, "centre_eV": -2.86, "lower_mark_eV": -4.9, "upper_mark_eV": -1.0}, "Ag 4d": {"electrons_per_atom": 9.7, "centre_eV": -5.53, "lower_mark_eV": -6.3, "upper_mark_eV": -3.2}}, "states_at_the_fermi_level_per_eV_per_atom": 1.0, "mean_states_per_eV_per_atom_in_ranges_from_the_fermi_level": {"−1.5 to 0 eV": 0.75, "−0.3 to 0 eV": 0.88, "0 to 0.3 eV": 1.12, "0 to 1.5 eV": 1.09}, "shares_at_the_fermi_level_percent": {"Co 3d": 82, "Nb 4d": 9, "Ag 4d": 1, "the rest": 7}, "states_at_the_fermi_level_per_eV_per_atom_of_its_element": {"Nb 4d": 0.53, "Co 3d": 1.24, "Ag 4d": 0.083}}, "structure": {"cell": {"a": 6.757}, "sites": [["Nb", "4a", 0, 0, 0], ["Co", "16e", 0.6256, 0.6256, 0.6256], ["Ag", "4c", 0.25, 0.25, 0.25]], "relaxed_in": "r²SCAN", "starting_structure": "a calculated one from the Alexandria database"}, "ground_state": {"method": "r²SCAN", "program": "our DFT code", "energy_above_hull_meV_per_atom": 114, "magnetic_order": "ferrimagnetic"}, "notes_on_the_results": {"notes": ["Within 1.5 eV of the Fermi level the density of states, per eV and atom and averaged over about 0.1 eV, is highest (1.57) at +1.25 eV. It stays above half of that from −0.28 to +1.43 eV. Within 1.5 eV of the Fermi level it is lowest (0.40) at −0.70 eV."]}, "run_times": {"this_property": ["Our DFT code, r²SCAN single point with density of states (6 atoms, 9×9×9 k-mesh, 17×17×17 k-mesh for the density of states, spin-polarised): 1.8 min on 4 vCPUs (Intel Xeon)."]}}